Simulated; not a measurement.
{"formula": "C18H24N2O4Pd", "space_group": "P-1", "property": "Bader charges", "method": {"name": "r²SCAN+rVV10, with Bader's analysis of the density", "program": "our DFT code", "known_error": "In our tests on over 100 crystals, our DFT code's and VASP's mean charges of an element differed by 0.01 e in the median, and by about 0.3 e at most, in perchlorates, where our DFT code's match a calculation with all the electrons."}, "notes": ["Sites are numbered by element in the order of the structure's list, and are given only where an element's atoms differ by 0.05 e or more.", "A Bader charge is not an oxidation state: in a salt it's usually smaller, and in an alloy it also counts how the atoms share the space.", "Our own script averages the atoms' charges, and gives any maximum of the density on a bond between two like atoms of a non-metal or metalloid to those atoms.", "The remaining notes are on the crystal's structure and ground state.", "In a crystal of molecules, the gap in r²SCAN+rVV10 was typically 35 to 45% narrower than by G₀W₀ in our tests."], "structure": {"cell": {"a": 8.266, "b": 8.211, "c": 8.378, "alpha": 90.2, "beta": 119.18, "gamma": 116.24}, "sites": [["N", "2i", 0.2658, 0.1273, 0.2713], ["H", "2i", -0.0009, 0.2538, 0.2485], ["H", "2i", 0.071, 0.9625, 0.6928], ["H", "2i", 0.0731, 0.2534, 0.4875], ["H", "2i", 0.13, 0.5815, 0.9274], ["H", "2i", 0.1665, 0.5416, 0.7407], ["H", "2i", 0.218, 0.7593, 0.4846], ["H", "2i", 0.2189, 0.6014, 0.2294], ["H", "2i", 0.3293, 0.8909, 0.1076], ["H", "2i", 0.3863, 0.6315, 0.9781], ["H", "2i", 0.3866, 0.0964, 0.0298], ["H", "2i", 0.434, 0.366, 0.6971], ["H", "2i", 0.3989, 0.9352, 0.7996], ["Pd", "1a", 0, 0, 0], ["C", "2i", 0.0528, 0.1873, 0.361], ["C", "2i", 0.1676, 0.3386, 0.8995], ["C", "2i", 0.2126, 0.5357, 0.886], ["C", "2i", 0.2606, 0.2072, 0.4088], ["C", "2i", 0.3625, 0.7641, 0.5113], ["C", "2i", 0.3641, 0.6784, 0.3698], ["C", "2i", 0.4453, 0.3056, 0.5903], ["C", "2i", 0.4428, 0.0426, 0.153], ["C", "2i", 0.4496, 0.1384, 0.309], ["O", "2i", 0.0521, 0.2608, 0.9697], ["O", "2i", 0.2419, 0.2652, 0.8468]], "relaxed_in": "r²SCAN+rVV10", "starting_structure": "a measured one from the Crystallography Open Database"}, "values": {"mean_charges_e": {"N": -1.26, "H": 0.06, "Pd": 0.9, "C": 0.28, "O": -1.22}, "charges_of_unlike_sites_e": {"H1": 0.05, "H2": 0.1, "H3": 0.04, "H4": 0.02, "H5": 0.03, "H6": 0.06, "H7": 0.08, "H8": 0.06, "H9": 0.09, "H10": 0.08, "H11": 0.11, "H12": 0.03, "C1": -0.05, "C2": 1.69, "C3": -0.06, "C4": 0.51, "C5": -0.02, "C6": -0.03, "C7": -0.01, "C8": -0.03, "C9": 0.51, "O1": -1.16, "O2": -1.28}, "mean_basin_volumes_Å3": {"N": 12.3, "H": 6.1, "Pd": 15.5, "C": 9.7, "O": 16.0}}, "ground_state": {"method": "r²SCAN+rVV10", "program": "our DFT code", "energy_above_hull_meV_per_atom": 131, "magnetic_order": "none"}, "notes_on_the_results": {"notes": ["The remaining notes are on the crystal's structure and ground state.", "Its volume ends 7% smaller than in the measured structure from which it began. The calculation leaves out thermal and zero-point expansion."]}, "run_times": {"this_property": ["Our DFT code, r²SCAN+rVV10 single point with Bader charges (49 atoms, 5×5×5 k-mesh): 34 s on 16 vCPUs (AMD EPYC)."]}}